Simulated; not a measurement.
{"step": "AlH3(N(CH3)3)* → AlH3* + N(CH3)3*", "covered_by": "iPr-amd*, 2 in the cell, or 1.2 a nm²", "abbreviations": {"iPr-amd": "N,N'-diisopropylacetamidinate, C8H17N2"}, "face": "NiAl(110)", "about": "Part of a network of reactions for the thermal atomic layer deposition of NiAl on itself. The slab was cut from the crystal at rev-vdW-DF2's lattice (a = 2.881 Å), and is 6.2 Å thick, with its lowest 50% of atoms held and Al and Ni outermost. In rev-vdW-DF2 it had the lowest surface energy of 8 endings of 5 low-index faces that aren't polar, each in its smallest cell, at chemical potentials midway between those of the film's equilibria with its two neighbouring solids. In rev-vdW-DF2's tests of this slab with Cl, CO and an adatom, a finer k-mesh than the energies' moved an energy of adsorption by up to 0.02 eV (1.2%), a wider cell (where the site was the same) by 0.01 eV (1.1%), and more held layers by 0.04 eV (2.9%), where the percentages are of those energies' mean size.", "method": "Plane-wave PAW DFT in our DFT code. rev-vdW-DF2 made the structures and vibrations, from starts that learned potentials proposed, and r²SCAN+rVV10, optB88-vdW and RPBE are single points on those structures. optB88-vdW is close kin to rev-vdW-DF2, so their agreement shows little. RPBE has no dispersion, so it binds large fragments too weakly, to the slab and to each other. A star marks what is adsorbed. Energies are electronic, with no zero-point energy unless they say so. PET-MAD ran with D3 dispersion. The slab is Al56Ni56, with its lowest 56 atoms held, in a cell of 1.64 nm² by 25 Å, with a dipole correction. Its k-mesh is 2×2 shifted for structures and 3×3 for energies, which are extrapolated from a Gaussian smearing of 0.2 eV. Each energy had a search for lower electronic states. rev-vdW-DF2's also tested for a magnet, and the other methods have spin only where it found one. In a bond or a structure the slab's atoms are marked (s) and the layer's (l), and z is from the slab's highest atom under the layer alone. Atoms count as bonded within 1.22 times the sum of their covalent radii plus 0.1 Å, and hollows of different stacking aren't told apart. Wavenumbers are with the slab held still, so by the reduced mass the stretch of a bond to one of its atoms is too low, by up to about half where that atom is much the lighter. The layer is held still too, so the stretch of a heavy atom's bond to one of its light atoms can be several times too low. The layer's copies are spectators, and whatever the equation names is added to them. Every structure has that same count, which stay whole on the slab but are arranged anew, and its energy is taken against the layer alone, as its own search arranged it, which needn't be the lowest way. What is added can squeeze the spectators into the rest of a small cell, which can cost more than on a wide face at this coverage. Only a metal atom that is added, bare or in a complex, may bond to spectators, and not if one of its ligands is their like. Any other bond to one counts as another species, and so as another step. Whether such a layer would form, or last at a process's temperature, isn't tested here. Each reactant and product is at its lowest found, in a cell of its own with the whole layer. But AlH3(N(CH3)3)* was sought by landing the free molecule, so a lower form may lie behind a barrier. A path may pass through such a form, and the values still count from the given one.", "the_layer_alone_in_rev-vdW-DF2": {"copies_by_their_bonds": {"N to 1 Al (×2)": 2}}, "search": "The learned potential PET-MAD began 36 scans and 80 guesses with the bonds half made, tried tops in 112 further arrangements of the spectators, and refined the lowest. DFT tried 4 of its lowest paths, and a lower one may exist. Moves between sites, of the spectators too, are taken to be faster than the step.", "known_errors": ["Against 15 barriers of small molecules on Ru, Rh, Ir and NiAl, derived from measurements (three are those of functionals that match molecular beams, one of them RPBE), the mean absolute error was 0.41 eV (46% of the mean size) in rev-vdW-DF2, 0.50 (55%) in r²SCAN+rVV10, 0.35 (39%) in optB88-vdW and 0.16 (18%) in RPBE. On average rev-vdW-DF2 put the 7 from the gas 0.56 eV (77%) too low, the 5 splittings on the surface 0.29 eV (31%) too low and the 3 recombinations 0.28 eV (22%) too high. In rev-vdW-DF2, 29 differences between them of over 0.2 eV (0.87 on average) were 58% off, and 86% had the right sign. So rev-vdW-DF2 missed our pass mark (0.2 eV and 25%, with differences under 50% off and 85% right in sign). RPBE met it. Trends between faces are barely tested. No measured case had a halogen, a precursor or a large ligand, or was on Mo or a silicide.", "In all 26 whole reactions that were checked against tabulated enthalpies (of metal halides, carbonyls and RuO₄), all four methods put the way from the gaseous precursor to the film too far uphill, by a mean 1.6 to 1.9 eV a molecule (47% to 57% of the mean size). Their spread doesn't show this error, and how it's shared among the steps is unknown.", "That check is of clean faces. Among spectators only two values were checked, water's binding among O on Ru and CO's barrier to burning among O on Rh (with 0.44 of a layer, against the measured 0.5), and the mean absolute error was 0.18 eV (20% of the mean size) in rev-vdW-DF2, 0.33 (37%) in r²SCAN+rVV10, 0.18 (21%) in optB88-vdW and 0.27 (30%) in RPBE. These are too few for a pass.", "A lower arrangement may exist. A fragment that is no step's reactant has seldom had such a start.", "It found one for 1 of the 2 that had none.", "In 14 random cases with no spin in the narrower cells, VASP's r²SCAN+rVV10 gave the saddles' heights over their two ends within 0.008 eV of this program's on average (1.0% of their mean size), and 0.04 eV at worst."], "outcome": "On the lowest proposed path DFT couldn't converge this step's saddle, so the barrier is only an estimate, which may be too high or too low. The top is no stationary point: DFT relaxed it with its reacting coordinates held where PET-MAD's path was highest, and with springs on any other bond within the adsorbate that was about to part. Its distances from the slab were held too, as a first relaxation slid away from that point or was otherwise unsound. ", "entrance": "PET-MAD pressed the molecule through the layer onto the slab and lifted it off in several ways, and DFT relaxed only the highest point of the lowest one or two, with the height of its centre held and springs that keep its bonds from stretching far, which can raise it. A point whose layer then moved by over 0.8 Å is passed over, so the easiest way in may be lower. It lay 6.6 Å from the slab, and at -0.18 eV against the free molecule in rev-vdW-DF2. So no clear barrier over the gas was seen, but the potential may hide one further in. The layer moved by up to 0.5 Å in that relaxation, so a point further in may lie higher.", "in_rev-vdW-DF2": {"apart": {"AlH3(N(CH3)3)*": "Al to 2 Al and 2 Ni; H to 1 Ni (×2)"}, "at_the_top": {"bonds_to_the_slab_Å": {"Al1–Ni(s)": [2.36, 2.36], "Al1–Al(s)": [2.6, 3.15], "H15–Ni(s)": [1.56], "H16–Ni(s)": [1.56]}, "own_bonds_Å": {"C2–N6": 1.45, "N6–C7": 1.45, "N6–C11": 1.45, "Al1–H15": 1.86, "Al1–H16": 1.86, "Al1–H17": 1.59}, "bader_charge_e": "not given, as its basins were doubtful", "work_function_eV": {"the_layer_alone": 3.48, "with_it": 3.53}, "wavenumbers_cm-1": "21i 37 53 63 85 106 156 188 252 281 291 298 307 323 332 411 420 429 493 821 832 853 1036 1038 1044 1083 1092 1162 1271 1274 1388 1393 1426 1426 1430 1432 1444 1454 1456 1589 1596 1847 2782 2786 2803 2965 2966 2973 3011 3013 3020", "to_the_nearest_spectators_Å": ["H9–H(l) 2.29", "H8–H(l) 2.31"]}}, "notes": ["Some of the clean face's values are from a cell of another width.", "The clean face's top is no saddle."], "run_times": ["a search for a fragment's layers with the learned potential PET-MAD (274 atoms): 4,321 s on 16 vCPUs (AMD EPYC).", "anneals by molecular dynamics, and relaxations with a learned potential, and not DFT (166 atoms): 145 s on one shared H100.", "relaxations with a learned potential, and not DFT (166 atoms): 3 s on one shared H100.", "rev-vdW-DF2 relaxation of a slab in our DFT code, 4 runs (166 atoms): 204 to 1,444 s each on 16 vCPUs (AMD EPYC, Intel Xeon).", "rev-vdW-DF2 single point on a slab in our DFT code, with a search for lower electronic states, 4 runs (166 to 183 atoms): 44 to 1,193 s each on 16 vCPUs (AMD EPYC, Intel Xeon).", "a search for a fragment's poses with the learned potential PET-MAD (129 atoms): 1,494 s on 16 vCPUs (Intel Xeon).", "a search for a step's saddles with the learned potential PET-MAD, 2 runs (129 to 183 atoms): 1,323 to 9,516 s each on 16 vCPUs (Intel Xeon).", "a search for a fragment's poses among spectators with the learned potential PET-MAD (183 atoms): 2,214 s on 16 vCPUs (Intel Xeon).", "rev-vdW-DF2 search for a saddle and its ends in our DFT code, with the learned potential PET-MAD choosing the steps, 2 runs (183 atoms): 3,392 to 5,451 s each on 16 vCPUs (AMD EPYC, Intel Xeon).", "r²SCAN+rVV10 single point on a slab in our DFT code, with a search for lower electronic states, 2 runs (166 to 183 atoms): 416 to 915 s each on 16 vCPUs (Intel Xeon).", "optB88-vdW single point on a slab in our DFT code, with a search for lower electronic states, 2 runs (166 to 183 atoms): 57 to 91 s each on 16 vCPUs (AMD EPYC).", "RPBE single point on a slab in our DFT code, with a search for lower electronic states, 2 runs (166 to 183 atoms): 125 to 146 s each on 16 vCPUs (Intel Xeon).", "rev-vdW-DF2 relaxation of a held top in our DFT code, with the learned potential PET-MAD choosing the steps (183 atoms): 170 s on 16 vCPUs (Intel Xeon).", "rev-vdW-DF2 force constants of an adsorbate by finite differences in our DFT code, 3 runs (183 atoms): 1,464 to 4,044 s each on 16 vCPUs (Intel Xeon)."]}